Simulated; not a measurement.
{"formula": "La6Mg23", "space_group": "Fm-3m", "property": "orbital make-up of the electronic states", "method": {"name": "r²SCAN, with Löwdin's projections of the states", "program": "our DFT code", "known_error": "In our tests on 61 crystals, our DFT code and VASP agreed within 0.05 eV on a centre and 1 point on a share nine times in ten, but another choice of orbitals often changes a share by 10 to 60% of itself, and typically moves a centre by 0.1 eV, or by 0.3 for an early metal's d and 0.7 for a metal's p."}, "notes": ["Our DFT code projects the states on free atoms' orbitals, made orthogonal by Löwdin's method, and our own script averages over energy, so counts and shares are approximate.", "A shell's centre is the mean energy of the middle 80% of its filled states, over all its element's atoms, and its marks are the means around their 10% and 90% points. Its count includes its share of the bonds, so a formally empty shell has one too.", "Energies are from the Fermi level, and states are counted down to −12 eV, or −17 for La 5d. A shell may have gaps between its marks, so its centre is a mean and needn't be a level. Weight in a distant band can pull a mark far out, and the centre too.", "Densities of states are of both spins, and are converged to about 5%, except beside narrow peaks and in dips. Those at the Fermi level are averaged over about 0.1 eV, so beside a steep edge they take in its tail.", "The d shell of La is wide enough to take in part of the neighbours' states, so its weight in the filled states and at the Fermi level can be too high.", "The f shell of La is empty in the free atom, so its count is mixed in from other states, and its weight in the filled states and at the Fermi level depends much on the projection."], "caution": "Some of these results are doubtful; see the notes after them.", "structure": {"cell": {"a": 14.581}, "sites": [["La", "24e", 0.296, 0, 0], ["Mg", "4a", 0, 0, 0], ["Mg", "24d", 0, 0.25, 0.25], ["Mg", "32f", 0.1217, 0.1217, 0.1217], ["Mg", "32f", 0.3273, 0.3273, 0.3273]], "relaxed_in": "r²SCAN", "starting_structure": "a calculated one from the Alexandria database"}, "values": {"filled_shells": {"La 5d": {"electrons_per_atom": 2.8, "centre_eV": -1.09, "lower_mark_eV": -3.0, "upper_mark_eV": -0.2}, "La 4f": {"electrons_per_atom": 0.1, "centre_eV": -0.71, "lower_mark_eV": -2.1, "upper_mark_eV": -0.1}}, "states_at_the_fermi_level_per_eV_per_atom": 0.74, "mean_states_per_eV_per_atom_in_ranges_from_the_fermi_level": {"−1.5 to 0 eV": 0.62, "−0.3 to 0 eV": 0.63, "0 to 0.3 eV": 0.58, "0 to 1.5 eV": 0.77}, "shares_at_the_fermi_level_percent": {"La 5d": 51, "La 4f": 3, "the rest": 46}, "states_at_the_fermi_level_per_eV_per_atom_of_its_element": {"La 5d": 1.82, "La 4f": 0.12}}, "ground_state": {"method": "r²SCAN", "program": "our DFT code", "energy_above_hull_meV_per_atom": 22, "magnetic_order": "none"}, "notes_on_the_results": {"notes": ["Within 1.5 eV of the Fermi level the density of states, per eV and atom and averaged over about 0.1 eV, is highest (1.66) at the upper end of that range. Within 1.5 eV of the Fermi level it is lowest (0.33) at −1.30 eV.", "The rest of the states lies in shells that aren't named, such as most elements' outer s, or in no orbital, as between the atoms. At the Fermi level it is so large that the named shells are a poor description. Most metals' empty p shells aren't projected on, so their neighbours' counts and shares take in part of that weight."]}, "run_times": {"this_property": ["Our DFT code, r²SCAN single point with density of states (29 atoms, 5×5×5 k-mesh, 8×8×8 k-mesh for the density of states): 21 s on 16 vCPUs (AMD EPYC)."]}}